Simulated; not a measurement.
{"formula": "Bi2W2O9", "space_group": "Pbcn", "property": "lattice thermal conductivity", "of": {"temperature_K": 600}, "method": {"name": "the phonons' Boltzmann equation with three-phonon, four-phonon and isotope scattering, and wave-like tunnelling between branches, on forces from r²SCAN", "program": "The DFT code, phono3py 4.13 and FourPhonon 1.3, with our own scripts for the force constants", "known_error": "In our test of r²SCAN near 300 K on 7 crystals with such strongly damped phonons, it was typically a factor of 1.4 from the measured value, and mostly too low."}, "notes": ["The conductivity is a mean over directions, for the perfect lattice as it is at 0 K, whether or not that survives to this temperature.", "The force constants were fitted to the forces in 36 randomly displaced supercells, with Born charges found by perturbation theory with r²SCAN.", "The strongest bonds set the cubic forces' share, which says little of a loosely held atom.", "The carriers' medians are weighted by the heat that each mode carries, and that of the free path needn't be the product of the other two. These medians follow whichever modes still carry the heat, so more scattering can raise them.", "Branches are counted from the lowest at each wavevector.", "The phonons' mesh has 75 wavevectors, and a listed mode's share of the heat is that of all its equivalent wavevectors together. The modes nearest Γ also stand for the longer waves that the mesh misses, so their shares, and those of the lowest frequencies, depend on the mesh. The four-phonon rates are sampled at random, so the lifetime and share of a mode that is scattered mostly that way can be far off.", "Tunnelling between branches is in the conductivity, and is left out of the shares of the heat and of the medians.", "The grains' walls are taken to scatter every phonon. The values by axis within one grain have the bulk crystal's tunnelling.", "Wavevectors q are in the reciprocal axes of the conventional cell.", "The vibrations are calculated without spin–orbit coupling, which can shift them with such heavy atoms."], "caution": "Some of these results are doubtful; see the notes after them.", "values": {"conductivity_W_per_m_K": 1.5, "conductivity_by_axis_W_per_m_K": {"a": 1.1, "b": 1.6, "c": 1.8}, "isotopically_pure_conductivity_W_per_m_K": 1.5, "conductivity_in_100_nm_grains_W_per_m_K": 1.5, "conductivity_by_axis_within_one_100_nm_grain_W_per_m_K": {"a": 1.0, "b": 1.6, "c": 1.8}, "frequency_below_which_heat_is_carried_in_100_nm_grains_cm-1": {"50%": 104, "90%": 744}, "percent_of_heat_by_the_lowest_three_branches_in_100_nm_grains": 20, "lattice_thermal_diffusivity_mm2_per_s": 0.53, "isochoric_heat_capacity_MJ_per_m3_K": 2.81, "heat_carriers": {"median_free_path_nm": 1.1, "median_speed_km_per_s": 1.9, "median_lifetime_ps": 0.75, "percent_of_heat_capacity_that_carries_half_the_heat": 5.4}, "frequency_below_which_heat_is_carried_cm-1": {"50%": 98, "90%": 732}, "percent_of_heat_by_frequency_cm-1": {"0 to 100": 51, "100 to 200": 12, "200 to 300": 10, "300 to 400": 9, "400 to 500": 4, "500 to 600": 1, "600 to 700": 3, "700 to 800": 4, "800 to 900": 3, "over 900": 4}, "percent_of_heat_by_branch": {"1": 8, "2": 10, "3": 4, "4": 4, "5": 4, "6": 5, "7 to 156": 66}, "modes_that_carry_the_most_heat": [{"branch": 2, "at": "q = (1/3, 0, 0)", "equivalent_wavevectors": 2, "frequency_cm-1": 13, "speed_km_per_s": 2.6, "lifetime_ps": 28, "percent_of_heat": 2.4}, {"branch": 3, "at": "q = (1/3, 0, 0)", "equivalent_wavevectors": 2, "frequency_cm-1": 18, "speed_km_per_s": 3.3, "lifetime_ps": 17, "percent_of_heat": 2.4}, {"branch": 6, "at": "q = (0, 0, 1/5)", "equivalent_wavevectors": 2, "frequency_cm-1": 50, "speed_km_per_s": 3.4, "lifetime_ps": 2.6, "percent_of_heat": 1.9}, {"branch": 2, "at": "q = (1/3, 1/5, 0)", "equivalent_wavevectors": 4, "frequency_cm-1": 28, "speed_km_per_s": 1.9, "lifetime_ps": 4.5, "percent_of_heat": 1.7}, {"branch": 1, "at": "q = (1/3, 0, 1/5)", "equivalent_wavevectors": 4, "frequency_cm-1": 29, "speed_km_per_s": 2.1, "lifetime_ps": 3.9, "percent_of_heat": 1.7}, {"branch": 2, "at": "q = (1/3, 0, 1/5)", "equivalent_wavevectors": 4, "frequency_cm-1": 30, "speed_km_per_s": 2.0, "lifetime_ps": 3.9, "percent_of_heat": 1.6}, {"branch": 1, "at": "q = (1/3, 1/5, 0)", "equivalent_wavevectors": 4, "frequency_cm-1": 25, "speed_km_per_s": 2.0, "lifetime_ps": 3.5, "percent_of_heat": 1.5}, {"branch": 6, "at": "q = (0, 1/5, 0)", "equivalent_wavevectors": 2, "frequency_cm-1": 47, "speed_km_per_s": 3.0, "lifetime_ps": 2.4, "percent_of_heat": 1.4}], "heat_capacity_weighted_anharmonic_linewidth_percent_of_frequency": 7.5, "cubic_forces_at_classical_thermal_displacements_percent_of_harmonic": 19, "four_phonon_percent_of_heat_carrying_phonons_scattering": 21, "tunnelling_percent_of_conductivity": 55}, "structure": {"cell": {"a": 23.837, "b": 5.437, "c": 5.458}, "sites": [["Bi", "8d", 0.1963, 0.2282, 0.134], ["W", "8d", 0.0764, 0.2543, 0.6666], ["O", "4c", 0, 0.6911, 0.25], ["O", "8d", 0.0655, 0.0423, 0.4256], ["O", "8d", 0.0879, 0.4695, 0.9937], ["O", "8d", 0.1514, 0.1809, 0.7269], ["O", "8d", 0.2498, 0.0121, 0.414]], "relaxed_in": "r²SCAN", "starting_structure": "a measured one from the Crystallography Open Database"}, "ground_state": {"method": "r²SCAN", "program": "dft", "energy_above_hull_meV_per_atom": 0, "magnetic_order": "none"}, "notes_on_the_results": {"notes": ["The conductivity would be 16% higher without four-phonon scattering, and unchanged in the relaxation-time approximation.", "Tunnelling isn't calculated again for the mean values without four-phonon scattering, with one isotope of each element and in grains, but is held at 0.82 W/(m K).", "By the fitted force constants, the lowest optical mode at Γ is 28 cm⁻¹, moving the atoms mostly along c, with 79% of its kinetic energy on Bi and 13% on W; and the lowest mode of the waves that double the cell, at q = (1/2, 0, 0), is 17 cm⁻¹, moving the atoms mostly along c, with 52% of its kinetic energy on Bi, 35% on W and 14% on O. Under 40 cm⁻¹ the fit can be off by tens of cm⁻¹, and can hide a weak instability.", "At 600 K its phonons are strongly damped. Heat then also shifts their frequencies, which is left out, and can change the value by a third or more.", "A separate calculation of its harmonic spectrum, by frozen waves, found no imaginary mode at its own wavevectors.", "The remaining notes are on the crystal's structure and ground state.", "Without spin–orbit coupling, a wide gap in r²SCAN of an oxide of Bi is typically within about 10% of the measured edge of absorption."]}, "run_times": {"this_property": ["Drawing of randomly displaced supercells: 5 s on 4 vCPUs (AMD EPYC).", "r²SCAN single point, 25 runs: from 20 s (156 atoms, 2 k-points) to 4.4 min (156 atoms, 6 k-points) on 16 vCPUs, summing to 29 min.", "r²SCAN single point, 8 runs: from 3 s (260 atoms, 1 k-point) to 4 s (208 atoms, 4 k-points) on one H100 GPU, summing to 29 s.", "r²SCAN single point, 7 runs (2 k-points): from 44 s (156 atoms) to 4.4 min (260 atoms) on 4 vCPUs, summing to 12 min.", "r²SCAN DFPT permittivity and Born charges with their ground state (52 atoms, 24 k-points, further k-points of its own for the field's response): 84 s on 16 vCPUs (AMD EPYC).", "phono3py and FourPhonon, phonon Boltzmann transport with three-phonon scattering and randomly sampled four-phonon processes, after a fit of force constants to given forces (52 atoms, 75 three-phonon q-points): 12 min on 16 vCPUs (Intel Xeon).", "Together these used 12 vCPU-hours and 29 s of an H100."]}}